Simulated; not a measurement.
{"formula": "Ba2PdO3", "space_group": "Immm", "property": "Seebeck coefficient against doping and temperature", "of": {"carriers": "holes"}, "method": {"name": "Boltzmann equation at a constant relaxation time, on HSE06's bands with spin–orbit coupling, as our own script fitted them to its levels and r²SCAN's", "program": "The DFT code and BoltzTraP2 26.3.1", "known_error": "In our tests on 16 doped crystals with gaps under 1 eV in r²SCAN, it missed 66 measured coefficients by 20 μV/K in the median, and nine in ten by under 70."}, "notes": ["BoltzTraP2 interpolated the bands from 640 k-points that symmetry leaves distinct, and misses further points near the edges by about 1 meV.", "Each mass is that of one parabolic band with as many holes and the same conductivity or Seebeck coefficient.", "While one sign of carrier conducts, the coefficient depends on how the relaxation time changes with energy, and not on its length. The second set of values has scattering in proportion to the density of states, which in doped crystals missed measurements by more, nearly always falling short, and sometimes had the wrong sign.", "Doping only moves the Fermi level in the static crystal's bands, which is crude at 10²¹ per cm³. Phonon drag and polarons are left out, and whether the crystal can be so doped or so heated isn't calculated."], "caution": "Some of these results are doubtful; see the notes after them.", "structure": {"cell": {"a": 3.847, "b": 4.102, "c": 13.313}, "sites": [["Ba", "4i", 0, 0, 0.3546], ["Pd", "2a", 0, 0, 0], ["O", "2d", 0.5, 0, 0.5], ["O", "4i", 0, 0, 0.1546]], "relaxed_in": "r²SCAN", "starting_structure": "a measured one from the Crystallography Open Database"}, "values": {"net_doping_per_cm3": [1e+18, 1e+19, 1e+20, 1e+21], "seebeck_coefficient_microvolt_per_K": {"300 K": [628, 430, 232, 51], "600 K": [692, 494, 296, 116], "900 K": [749, 551, 354, 175]}, "seebeck_coefficient_with_scattering_by_density_of_states_microvolt_per_K": {"300 K": [620, 421, 224, 32], "600 K": [669, 470, 271, 69], "900 K": [700, 502, 304, 108]}, "seebeck_coefficient_by_axis_microvolt_per_K": {"a": {"300 K": [626, 428, 230, 41], "600 K": [677, 479, 280, 83], "900 K": [714, 516, 318, 126]}, "b": {"300 K": [629, 431, 233, 57], "600 K": [702, 503, 306, 134], "900 K": [767, 569, 373, 196]}, "c": {"300 K": [555, 359, 178, 248], "600 K": [941, 745, 557, 359], "900 K": [972, 784, 584, 359]}}, "conductivity_over_relaxation_time_1e18_per_ohm_m_s": {"300 K": [0.015, 0.15, 1.5, 13], "600 K": [0.014, 0.14, 1.3, 12], "900 K": [0.012, 0.12, 1.2, 11]}, "conductivity_over_relaxation_time_by_axis_1e18_per_ohm_m_s": {"a": {"300 K": [0.018, 0.18, 1.8, 15], "600 K": [0.016, 0.16, 1.6, 12], "900 K": [0.013, 0.13, 1.3, 10]}, "b": {"300 K": [0.026, 0.26, 2.6, 24], "600 K": [0.025, 0.25, 2.5, 23], "900 K": [0.024, 0.24, 2.4, 23]}, "c": {"300 K": [1.3e-05, 0.00012, 0.00098, 0.011], "600 K": [2.2e-05, 0.00023, 0.0024, 0.051], "900 K": [6.7e-05, 0.00067, 0.007, 0.11]}}, "undoped_seebeck_coefficient_microvolt_per_K": {"900 K": -692}, "undoped_seebeck_coefficient_with_scattering_by_density_of_states_microvolt_per_K": {"900 K": -865}, "undoped_seebeck_coefficient_by_axis_microvolt_per_K": {"a": {"900 K": 611}, "b": {"900 K": -804}, "c": {"900 K": -1016}}, "undoped_conductivity_over_relaxation_time_1e18_per_ohm_m_s": {"900 K": 0.00046}, "undoped_conductivity_over_relaxation_time_by_axis_1e18_per_ohm_m_s": {"a": {"900 K": 0.00012}, "b": {"900 K": 0.0012}, "c": {"900 K": 4.6e-05}}, "undoped_carriers_of_each_sign_per_cm3": {"900 K": 6900000000000000.0}, "fermi_level_below_the_valence_band_top_eV": {"300 K": [-0.14, -0.08, -0.01, 0.12], "600 K": [-0.31, -0.19, -0.07, 0.1], "900 K": [-0.51, -0.33, -0.15, 0.07]}, "conductivity_mass_in_electron_masses": {"300 K": [1.9, 1.9, 1.9, 2.2], "600 K": [2.1, 2.1, 2.1, 2.4], "900 K": [2.3, 2.3, 2.3, 2.6]}, "seebeck_mass_in_electron_masses": {"300 K": [2.8, 2.8, 2.7, 1.7], "600 K": [2.3, 2.3, 2.3, 2.2], "900 K": [2.4, 2.4, 2.4, 2.6]}, "highest_power_factor_over_relaxation_time_1e10_W_per_m_K2_s": {"300 K": 8.7, "600 K": 17, "900 K": 34}, "doping_at_that_power_factor_per_cm3": {"300 K": 2e+20, "600 K": 5e+20, "900 K": 1e+21}, "seebeck_coefficient_at_that_power_factor_microvolt_per_K": {"300 K": 170, "600 K": 166, "900 K": 175}, "gap_of_these_bands_eV": 1.7}, "ground_state": {"method": "r²SCAN", "program": "dft", "energy_above_hull_meV_per_atom": 0, "magnetic_order": "none"}, "notes_on_the_results": {"notes": ["The bands are r²SCAN's, corrected by a fit to HSE06's own levels at 64 k-points. Near the edges the fit misses a point that is left out of it by about 4 meV, on average.", "The bands have a gap of 1.70 eV, against a gap of 0.30 eV in r²SCAN with spin–orbit coupling.", "Within 0.3 eV of their top, the valence bands have maxima at the zone-boundary point k = (0.5, 0.5, 0) (one valley) and at the zone-boundary point k = (0.5, 0.5, 0.5) (2 valleys, 0.29 eV lower). Here k is in the reciprocal axes of the conventional cell. Valleys with a barrier of under 15 meV between them count as one.", "The undoped values hang on the gap, and the coefficient above all on the assumption that electrons and holes have the same relaxation time. At 900 K they hold only for a perfect crystal, since a real one's defects can outnumber so few carriers. At 900 K the coefficient can be tens of μV/K off, since the sums count no state over 18 kT from the Fermi level. At 300 and 600 K the gap is too wide for the sums to give them.", "The values without an axis are for grains of all orientations side by side. It can conduct under 5% as well along c as it does at best, so the coefficient there is of little use.", "The highest power factor is sought among the dopings of 10¹⁷ to 10²¹ per cm³ that give the coefficient the carriers' own sign, and leave the Fermi level within 0.5 eV of the gap. At 900 K it is still rising at one of those limits.", "The remaining notes are on the crystal's structure and ground state.", "In r²SCAN, a gap as narrow as this crystal's is often half the real one, or less."]}, "run_times": {"this_property": ["r²SCAN+SOC single point with band energies, 7 runs (6 atoms, 200 k-points): from 9 s (bands at 73 k-points) to 18 s (bands at 127 k-points) on 16 vCPUs, summing to 88 s.", "Gaussian-process model of a hybrid's correction to the bands, 3 runs: 2 s each on 4 vCPUs (Intel Xeon), summing to 6 s.", "HSE06+SOC single point with band energies, 2 runs (6 atoms, 64 k-points, light settings): 48 s (bands at 20 k-points) and 62 s (bands at 27 k-points) on 16 vCPUs (AMD EPYC).", "BoltzTraP2, band interpolation and Boltzmann transport (6 atoms, 5 bands, 640 irreducible k-points): 31 s on 4 vCPUs (Intel Xeon).", "BoltzTraP2, band interpolation and search for valleys (6 atoms, 5 bands, 640 irreducible k-points): 26 s on 4 vCPUs (Intel Xeon).", "Together these used 57 vCPU-minutes."]}}